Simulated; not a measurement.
{"formula": "CaSbS2I", "space_group": "C2/m", "property": "effective masses", "method": {"name": "r²SCAN+rVV10 without spin–orbit coupling or phonons, as the bare bands' conductivity masses, averaged over each edge's carriers at 300 K", "program": "The DFT code and BoltzTraP2 26.3.1", "known_error": "In our tests against HSE06 with spin–orbit coupling, r²SCAN's mean masses were 8% off for the electrons of 12 semiconductors and 13% off for the holes of nine, which were mostly too light."}, "notes": ["The layers lie in the bc plane.", "A carrier's mass is the harmonic mean over directions.", "The distance to the next band is the least at one k-point, among the states within 0.1 eV of the edge.", "Spin–orbit coupling on its heavy atoms can change the masses markedly.", "Coordinates of k are in the reciprocal axes of the conventional cell.", "The remaining notes are on the crystal's structure and ground state.", "The gap in r²SCAN+rVV10 is typically 20 to 30% too narrow, by our tests.", "With spin–orbit coupling a gap in r²SCAN+rVV10 is usually too narrow, so it needn't be nearer the real one than the gap without."], "values": {"electron_mass_mₑ": 0.47, "electron_masses_by_direction_mₑ": {"along b": 0.19, "at 20° from the normal to the ab plane": 1.1, "at 15° from [10−1]": 4.5}, "electron_mass_within_layers_mₑ": 0.33, "electron_density_of_states_mass_mₑ": 1.3, "effective_density_of_conduction_states_at_300_K_per_cm3": 3.7e+19, "conduction_bottom_at": "near k = (0.55, 0, 0.04)", "distance_to_the_next_conduction_band_eV": 0.81, "hole_mass_mₑ": 1.1, "hole_masses_by_direction_mₑ": {"at 9° from [101]": 0.78, "along b": 1.0, "at 7° from [10−1]": 3.0}, "hole_mass_within_layers_mₑ": 1.1, "hole_density_of_states_mass_mₑ": 1.9, "effective_density_of_valence_states_at_300_K_per_cm3": 6.7e+19, "valence_top_at": "near k = (0.35, 0, 0.25)", "distance_to_the_next_valence_band_eV": 0.01}, "structure": {"cell": {"a": 13.618, "b": 4.057, "c": 10.27, "beta": 94.11}, "sites": [["Ca", "2a", 0, 0, 0], ["Ca", "2c", 0, 0, 0.5], ["Sb", "4i", 0.293, 0, 0.1758], ["S", "4i", 0.0901, 0, 0.7614], ["S", "4i", 0.3526, 0, 0.9546], ["I", "4i", 0.359, 0, 0.5991]], "relaxed_in": "r²SCAN+rVV10", "starting_structure": "a calculated one, made by putting other elements into a structure from the Materials Project or the Crystallography Open Database and relaxing it with the learned potential PET-OMat"}, "ground_state": {"method": "r²SCAN+rVV10", "program": "dft", "energy_above_hull_meV_per_atom": 25, "magnetic_order": "none"}, "run_times": {"this_property": ["r²SCAN+rVV10 single point with band energies, 6 runs (10 atoms, 40 k-points): from 7 s (bands at 56 k-points) to 22 s (bands at 320 k-points) on 16 vCPUs, summing to 75 s.", "r²SCAN+rVV10 single point with band energies (10 atoms, 40 k-points, bands at 2 k-points): 9 s on 4 vCPUs (Intel Xeon).", "BoltzTraP2, band interpolation and Boltzmann transport (10 atoms, 5 bands, 724 irreducible k-points): 23 s on 4 vCPUs (AMD EPYC).", "Together these used 22 vCPU-minutes."]}}